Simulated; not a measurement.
{"formula": "KMnInBr4", "space_group": "P2_1/m", "property": "electric field gradients and quadrupole couplings", "method": {"name": "r²SCAN+U+rVV10 (U = 1.7 eV on Mn)", "program": "dft", "known_error": "In our tests on 74 crystals, none a known magnet or with a U, 83 quadrupole couplings lay typically 10% from the measured ones, but small ones can be far off, and in four salts with nearly degenerate d orbitals Fe's Mössbauer splittings were mostly 1.6 to 3 times too large."}, "notes": ["The gradients are for atoms at rest. Vzz is the tensor's principal value of largest size. A coupling is the size of eQVzz/h, for the isotope's tabulated quadrupole moment Q (Stone, IAEA, INDC(NDS)-0833, 2021). A site's number counts its element's sites in the structure's order.", "Spin–orbit coupling is left out, which can move the gradients at and beside In. In our tests it moved some heavy elements' by next to nothing, and Bi's in Bi₂Se₃ by over half.", "The gradients are those of the magnetic state, whose order, uneven filling of the orbitals or slight distortion can give a site a gradient or an asymmetry that the structure's symmetry forbids. Where it makes a site's atoms differ, the largest is given. An NQR line leaves out the hyperfine field of that order, which would split it.", "The remaining notes are on the crystal's structure and ground state.", "In our tests on five chlorides and bromides, the gap in r²SCAN with a U was up to 1.5 eV too narrow.", "r²SCAN+U+rVV10 can choose the wrong magnetic order, or give one to a crystal that really has none."], "caution": "Some of these results are doubtful; see the notes after them.", "structure": {"cell": {"a": 7.42, "b": 7.351, "c": 8.907, "beta": 108.17}, "sites": [["K", "2e", 0.2251, 0.25, 0.0557], ["Mn", "2e", 0.7751, 0.25, 0.2026], ["In", "2e", 0.2577, 0.25, 0.5623], ["Br", "2e", 0.5801, 0.25, 0.3847], ["Br", "2e", 0.5879, 0.25, 0.9157], ["Br", "4f", -0.0095, 0.0072, 0.7396]], "relaxed_in": "r²SCAN+U+rVV10 (U = 1.7 eV on Mn)", "starting_structure": "a calculated one from the Alexandria database"}, "values": {"sites": {"K": {"Vzz_1e21_V_per_m2": -0.83, "asymmetry": 0.96, "isotope": "39K", "quadrupole_coupling_size_MHz": 1.21, "highest_NQR_line_MHz": 0.693}, "Mn": {"Vzz_1e21_V_per_m2": 1.52, "asymmetry": 0.42, "isotope": "55Mn", "quadrupole_coupling_size_MHz": 12.1, "highest_NQR_line_MHz": 3.51}, "In": {"Vzz_1e21_V_per_m2": -1.7, "asymmetry": 0.88, "isotope": "115In", "quadrupole_coupling_size_MHz": 31.7, "highest_NQR_line_MHz": 4.94}, "Br1": {"Vzz_1e21_V_per_m2": 17.3, "asymmetry": 0.19, "Vzz_axis": "towards a neighbouring Mn", "isotope": "79Br", "quadrupole_coupling_size_MHz": 129, "highest_NQR_line_MHz": 65.0}, "Br2": {"Vzz_1e21_V_per_m2": 16.6, "asymmetry": 0.03, "Vzz_axis": "towards a neighbouring Mn", "isotope": "79Br", "quadrupole_coupling_size_MHz": 124, "highest_NQR_line_MHz": 61.8}, "Br3": {"Vzz_1e21_V_per_m2": 8.12, "asymmetry": 0.14, "Vzz_axis": "towards a neighbouring Mn", "isotope": "79Br", "quadrupole_coupling_size_MHz": 60.6, "highest_NQR_line_MHz": 30.4}}}, "ground_state": {"method": "r²SCAN+U+rVV10", "program": "dft", "energy_above_hull_meV_per_atom": 62, "magnetic_order": "antiferromagnetic"}, "notes_on_the_results": {"notes": ["By Löwdin's projections, Br1's p orbital along the axis of Vzz holds 1.75 electrons, and the two across it 1.90 each on average; Br2's p orbital along the axis of Vzz holds 1.76 electrons, and the two across it 1.93 each on average; Br3's p orbital along the axis of Vzz holds 1.82 electrons, and the two across it 1.87 each on average. These counts move charge from anions to cations, so they compare only between sites with like neighbours, and to about 0.03 electron. In our tests an imbalance of under 0.2 electron followed the gradient poorly.", "Where the asymmetry is near 1, Vzz's sign and axis say little."]}, "run_times": {"this_property": ["r²SCAN+U+rVV10 single point with electric field gradients (28 atoms, 45 k-points, spin-polarised): 2.2 min on 16 vCPUs (Intel Xeon).", "r²SCAN+U+rVV10 single point (28 atoms, 45 k-points, spin-polarised): 2.3 min on 16 vCPUs (Intel Xeon).", "Together these used 73 vCPU-minutes."]}}